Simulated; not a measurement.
{"formula": "Rb2K2HgAs2", "space_group": "R-3m", "property": "effective masses", "method": {"name": "r²SCAN+rVV10 without spin–orbit coupling or phonons, as the bare bands' conductivity masses, averaged over each edge's carriers at 300 K", "program": "The DFT code and BoltzTraP2 26.3.1", "known_error": "In our tests against HSE06 with spin–orbit coupling, r²SCAN's mean masses were 8% off for the electrons of 12 semiconductors and 13% off for the holes of nine, which were mostly too light."}, "notes": ["A carrier's mass is the harmonic mean over directions.", "The distance to the next band is the least at one k-point, among the states within 0.1 eV of the edge.", "Coordinates of k are in the reciprocal axes of the conventional cell.", "The remaining notes are on the crystal's structure and ground state.", "Without spin–orbit coupling, a narrow gap in r²SCAN+rVV10 of a compound of Sb, Te, Hg or Tl can be too wide as well as too narrow."], "structure": {"cell": {"a": 5.778, "c": 28.701}, "sites": [["Rb", "6c", 0, 0, 0.2064], ["K", "6c", 0, 0, 0.385], ["Hg", "3a", 0, 0, 0], ["As", "6c", 0, 0, 0.0864]], "relaxed_in": "r²SCAN+rVV10", "starting_structure": "a calculated one from the Open Quantum Materials Database"}, "values": {"electron_mass_mₑ": 0.29, "electron_masses_by_direction_mₑ": {"in the ab plane": 0.31, "along c": 0.26}, "electron_density_of_states_mass_mₑ": 0.28, "effective_density_of_conduction_states_at_300_K_per_cm3": 3.8e+18, "conduction_bottom_at": "Γ", "distance_to_the_next_conduction_band_eV": 1.73, "hole_mass_mₑ": 2.5, "hole_masses_by_direction_mₑ": {"in the ab plane": 2.3, "along c": 3.0}, "hole_density_of_states_mass_mₑ": 5.7, "effective_density_of_valence_states_at_300_K_per_cm3": 3.4e+20, "valence_top_at": "zone-boundary point k = (0.5, 0, 0.5)", "distance_to_the_next_valence_band_eV": 0.02}, "ground_state": {"method": "r²SCAN+rVV10", "program": "dft", "energy_above_hull_meV_per_atom": 4, "magnetic_order": "none"}, "run_times": {"this_property": ["r²SCAN+rVV10 single point with band energies, 2 runs (7 atoms, 108 k-points): 9 s (bands at 34 k-points) and 14 s (bands at 28 k-points) on 4 vCPUs.", "r²SCAN+rVV10 single point with band energies, 4 runs (7 atoms, 108 k-points): from 5 s (bands at 124 k-points) to 10 s (bands at 320 k-points) on 16 vCPUs, summing to 32 s.", "BoltzTraP2, band interpolation and Boltzmann transport (7 atoms, 3 bands, 325 irreducible k-points): 9 s on 4 vCPUs (Intel Xeon).", "Together these used 11 vCPU-minutes."]}}